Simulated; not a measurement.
{"formula": "Na4Y3SbTe8", "space_group": "R-3m", "property": "Mössbauer parameters", "of": {"nucleus": "121Sb"}, "method": {"name": "r²SCAN+rVV10", "program": "dft", "known_error": "In our tests its isomer shifts missed 16 measured ones by 0.5 mm/s on average, and its quadrupole couplings missed 83 measured ones of various elements, three of them Sb's, by 10% in the median."}, "notes": ["The parameters are for atoms at rest. Velocities are for the γ ray of 37.13 keV. The coupling is eQVzz, for the ground level's tabulated quadrupole moment Q of −543 mb (Stone, IAEA, INDC(NDS)-0833, 2021).", "The isomer shift is against InSb, from the density at the nucleus by a straight line that is fitted to the measured shifts of 16 sites. In our tests that line put InSb itself at +0.47 mm/s, and not at zero. How well it ranks similar crystals hasn't been tested.", "Spin–orbit coupling is left out, which can move the gradients at and beside Sb and Te. In our tests it moved some heavy elements' by next to nothing, and Bi's in Bi₂Se₃ by over half.", "The remaining notes are on the crystal's structure and ground state.", "The gap in r²SCAN+rVV10 is typically 20 to 30% too narrow, by our tests.", "With spin–orbit coupling a gap in r²SCAN+rVV10 is usually too narrow, so it needn't be nearer the real one than the gap without."], "structure": {"cell": {"a": 8.81, "c": 22.248}, "sites": [["Na", "3a", 0, 0, 0], ["Na", "9e", 0.5, 0, 0], ["Y", "9d", 0.5, 0, 0.5], ["Sb", "3b", 0, 0, 0.5], ["Te", "6c", 0, 0, 0.2452], ["Te", "18h", 0.1659, 0.8341, 0.5781]], "relaxed_in": "r²SCAN+rVV10", "starting_structure": "a calculated one from the Alexandria database"}, "values": {"sites": {"Sb": {"isomer_shift_mm_per_s": -7.13, "quadrupole_coupling_mm_per_s": 1.15, "Vzz_1e21_V_per_m2": -2.63, "asymmetry": 0, "Vzz_axis": "along c"}}}, "ground_state": {"method": "r²SCAN+rVV10", "program": "dft", "energy_above_hull_meV_per_atom": 3, "magnetic_order": "none"}, "notes_on_the_results": {"notes": ["By Löwdin's projections, Sb's valence shell holds 1.95 s and 2.55 p electrons, of which the p orbital along the axis of Vzz holds 0.87 electrons, and the two across it 0.84 each on average. These counts move charge from anions to cations, so they compare only between sites with like neighbours, and to about 0.03 electron. In our tests an imbalance of under 0.2 electron followed the gradient poorly. In a few test crystals an s electron was worth about −19 mm/s of shift, and a p electron +1."]}, "run_times": {"this_property": ["r²SCAN+rVV10 single point with electric field gradients (16 atoms, 108 k-points): 20 s on 16 vCPUs (Intel Xeon).", "r²SCAN+rVV10 single point (16 atoms, 108 k-points): 14 s on 16 vCPUs (Intel Xeon).", "Together these used 9.1 vCPU-minutes."]}}